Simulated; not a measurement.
{"film": "amorphous In–Ga–Zn oxide (In:Ga:Zn = 3:2:1)", "defect": "one added H", "method": "Plane-wave PAW DFT in VASP 6.6.1, with the potentials In_d, Ga_d_GW, Zn, O and H, at 450 eV, in a periodic amorphous cell of about 72 metal atoms, made self-consistent at the one k-point (¼, ¼, ¼). Each run begins with a rough one in PBEsol, which in a charged cell gives a BRMIX warning, as it starts from neutral atoms. Every run is a single point at a structure that r²SCAN relaxed in our DFT code, in a cell that a learned potential had quenched. A defect's structure is a minimum from a search about one site. It needn't be the lowest there, nor its charge the stable one. The cell has one defect for about 100 O, and a uniform background cancels any charge. Its O are matched to the perfect film's by the least movement, which also names any vacant site, and a distance from the defect is from the nearest of that site and its H. r²SCAN and LAK are meta-GGAs, and HSE06 is a screened hybrid. A quadrupole coupling, as NMR sees it, is C_Q = eQV_zz/h, where V_zz is the largest principal value in size of the electric field gradient at the nucleus, with the atoms at rest and no spin. η is that tensor's asymmetry, from 0 to 1, and near 1 the sign of C_Q means little. Q is 2.85783 for ²H, −25.58 for ¹⁷O, 772 for ¹¹⁵In, 107 for ⁷¹Ga and 122 for ⁶⁷Zn, in mb (Pyykkö, Mol. Phys. 116, 1328, 2018), the last good to 8%. The cores are frozen, so their polarisation is left out. The atoms described are any H, any hydroxyl's O, the nearest metal to any H on metal and, where electrons are trapped, the nearby metal or pair of metals whose spheres gain most s electrons in r²SCAN. Beside an H, those must also match the metals that hold the electrons in our DFT code. If that leaves no O or no metal, the most changed one is added, which is that within 4 Å whose 1s level the defect moves most, up or down. In, Ga and Zn count as bonded to O within 2.65, 2.35 and 2.5 Å, and to H within 2.45, 2.2 and 2.25, and H to O within 1.3.", "film's_making": "The film is modelled by 8 cubic, periodic and stoichiometric cells of 174 atoms, with no surface and no hydrogen of their own. A learned potential cooled each from a melt, at 10 K/ps from 1,900 to 700 K, at no pressure. r²SCAN relaxed the cells to zero pressure, though a cube keeps a shear stress of about 1 GPa, and aged them: it put a vacancy (neutral, and +2) or a proton at each O, or a hydride beside each metal atom, relaxed, undid that and relaxed again, and kept any form that was over 0.04 eV lower with no O–O or metal–metal bond. A wider search can still find lower ones. A sputtered or ALD film isn't made so, and its structure may differ.", "known_errors": "Against PySCF's r²SCAN with all electrons in 11 small molecules, the gradients at In, Ga and Zn were on average 10 to 12% too small with the usual potentials, and 2 to 4% with semicore ones, which free the next s and p shells. With either they were about 4% too small at O, and 3% too large at H. In four cells of amorphous InGaZnO₄, semicore potentials raised In's by 10%, Ga's by 9% and Zn's by 4%. No value here is corrected for that. In five defects' cells with the usual potentials, a cutoff of 600 eV or four k-points moved an element's in r²SCAN by under 1% on average. No larger cell was tried, and no second code has repeated a film.", "lab_check": "Against seven measured couplings of Zn, Ga and O in crystalline oxides and hydroxides, r²SCAN's median miss was 20%, which misses our bar of 15%, LAK's 20% and HSE06's 18%. r²SCAN's were 20 to 26% too small at three Ga, 43% at the one Zn, and up to 17% too large at three O. With semicore potentials, which we tried afterwards, its median miss was 18%. We found none at In or H, or in a film.", "series": "Quadrupole couplings: added H atoms in amorphous In–Ga–Zn oxide (In:Ga:Zn = 3:2:1)", "cell": {"name": "cell 3, site 121", "atoms_with_no_defect": "In36 Ga24 Zn12 O102", "side_Å": 12.99, "film's_density_g/cm³": 6.15}, "charge": "−1", "hydrogen_is": "a hydroxyl", "atoms_within_4_Å_of_the_defect_or_described_below,_by_their_numbers_in_this_cell,_xyz_in_Å": "H 174: 0.00 0.00 0.00; O 101: 0.20 -0.41 -0.86; Ga 47: -1.38 -1.61 -1.31; O 105: 2.41 -0.23 0.81; In 12: 0.92 1.23 -2.18; O 75: -0.03 2.35 1.54; O 117: -0.82 2.31 -1.39; In 34: 2.22 -1.54 -0.99; O 110: -2.65 -0.27 -1.13; In 25: 1.99 1.82 1.15; O 142: -1.25 -2.68 0.25; O 121: -2.38 0.00 1.81; In 11: 1.24 -1.29 2.42; O 100: 1.60 -2.78 0.65; O 81: 2.17 2.36 -0.87; O 90: -0.17 -2.24 -2.64; In 24: -1.77 -1.96 2.27; O 145: 1.42 0.86 3.22; O 167: 2.62 -0.13 -2.52; Ga 37: -3.60 -0.32 0.47; Zn 70: -2.84 1.62 -1.69; In 5: -1.33 3.49 0.38; O 129: -0.15 0.17 -3.81; Ga 48: 0.18 -3.89 0.47; Ga 46: -0.10 2.07 3.41", "about_this_form": ["In r²SCAN this form's highest filled level lies over the conduction edge or within 0.3 eV of it, so in a larger cell the band may take its electrons.", "Its H is bonded as at charge +1, and metals nearby trap the two further electrons. Except in Ga-rich films with no In, such forms nearly always lie over their site's form at +1 in HSE06, even with the Fermi level at the conduction edge.", "The film doesn't go back once this defect is undone, so its changes include a lasting rearrangement."], "nuclei": [{"nucleus": "²H of atom 174", "is": "a hydroxyl's H", "neighbours_(and_how_many_O_each_metal_has)": "nearest O at 0.969 and 2.55 Å; its O has Ga at 2.04 Å (5 O), In at 2.23 Å (6 O), In at 2.32 Å (6 O)", "C_Q_MHz": {"r²SCAN": 0.292, "LAK": 0.293, "HSE06": 0.294}, "η": {"r²SCAN": 0.05, "LAK": 0.05, "HSE06": 0.05}}, {"nucleus": "¹⁷O of atom 101", "is": "a hydroxyl's O", "neighbours_(and_how_many_O_each_metal_has)": "Ga at 2.04 Å (5 O), In at 2.23 Å (6 O), In at 2.32 Å (6 O); H at 0.969 Å", "from_the_defect_Å": 0.97, "in_the_perfect_film": "Ga at 1.90 Å (5 O), In at 2.10 Å (6 O), In at 2.15 Å (6 O)", "moved_from_there_Å": 0.28, "in_the_perfect_film_in_r²SCAN": {"C_Q_MHz": 3.64, "η": 0.37}, "C_Q_MHz": {"r²SCAN": -6.73, "LAK": -7.04, "HSE06": -6.67}, "η": {"r²SCAN": 0.55, "LAK": 0.5, "HSE06": 0.57}}, {"nucleus": "¹¹⁵In of atom 11", "is": "a metal with a share of the trapped electrons", "neighbours": "O at 2.25, 2.30, 2.31, 2.34 and 2.44 Å; nearest metal In at 3.09 Å", "from_the_defect_Å": 3.0, "in_the_perfect_film": "O at 2.09, 2.14, 2.22, 2.23, 2.26 and 2.43 Å; nearest metal Ga at 3.18 Å", "moved_from_there_Å": 0.36, "s_electrons_gained_in_r²SCAN": 0.14, "in_the_perfect_film_in_r²SCAN": {"C_Q_MHz": 255, "η": 0.92}, "C_Q_MHz": {"r²SCAN": -199, "LAK": -210, "HSE06": -217}, "η": {"r²SCAN": 0.8, "LAK": 0.73, "HSE06": 0.76}}, {"nucleus": "¹¹⁵In of atom 24", "is": "a metal with a share of the trapped electrons", "neighbours": "O at 2.11, 2.11, 2.21, 2.45 and 2.50 Å; nearest metal Ga at 3.05 Å", "from_the_defect_Å": 3.49, "in_the_perfect_film": "O at 2.08, 2.08, 2.16, 2.18, 2.27 and 2.35 Å; nearest metal Ga at 2.95 Å", "moved_from_there_Å": 0.29, "s_electrons_gained_in_r²SCAN": 0.08, "in_the_perfect_film_in_r²SCAN": {"C_Q_MHz": -238, "η": 0.42}, "C_Q_MHz": {"r²SCAN": -217, "LAK": -204, "HSE06": -221}, "η": {"r²SCAN": 0.46, "LAK": 0.63, "HSE06": 0.55}}], "other_atoms_within_4_Å": {"columns": "the atom (and its neighbours), its distance from the defect in Å, C_Q in MHz in the perfect film in r²SCAN, the same here in r²SCAN, LAK and HSE06, and η here in r²SCAN", "rows": ["Ga 47 (5 O) 2.49 12.1 -12.9 -13.1 -13.5 0.27", "O 105 (In4) 2.55 -2.60 -3.03 -2.89 -3.19 0.18", "In 12 (6 O) 2.67 -134 45 44 48 0.51", "O 75 (In2Ga) 2.81 5.99 5.45 5.05 5.71 0.12", "O 117 (In3Zn) 2.82 -2.42 -2.69 -2.54 -2.83 0.67", "In 34 (6 O) 2.88 221 310 308 325 0.10", "O 110 (Ga2Zn) 2.89 5.66 5.63 5.29 5.82 0.43", "In 25 (5 O) 2.93 -100 -62 -61 -68 0.23", "O 142 (InGa2) 2.97 5.36 4.07 3.87 4.26 0.66", "O 121 (InGa2) 2.99 4.06 4.01 3.68 4.13 0.15", "O 100 (In2Ga) 3.28 4.09 4.38 4.18 4.56 0.53", "O 81 (In3) 3.33 5.51 5.48 5.03 5.76 0.53", "O 90 (InGa2) 3.47 -4.78 -4.33 -4.17 -4.43 0.83", "O 145 (In2Ga2) 3.62 2.50 2.27 2.15 2.43 0.82", "O 167 (In2Ga, was In2Ga2) 3.64 -4.01 5.66 5.30 5.90 0.85", "Ga 37 (4 O) 3.65 -13.6 -13.7 -13.7 -14.3 0.74", "Zn 70 (5 O) 3.68 7.8 10.2 10.5 -10.3 0.94", "In 5 (5 O) 3.75 -269 -249 -247 -262 0.64", "O 129 (InGaZn2) 3.82 -2.65 -2.19 -2.09 -2.30 0.58", "Ga 48 (4 O) 3.92 18.5 -19.4 -19.6 -20.3 0.78", "Ga 46 (5 O) 3.99 19.1 17.8 17.8 18.1 0.64"]}, "run_times": ["r²SCAN ground state, with core levels and field gradients, in VASP, 2 runs (174 to 175 atoms): 867 to 928 s each on 16 vCPUs (AMD EPYC).", "LAK ground state, with core levels and field gradients, in VASP (175 atoms): 897 s on 16 vCPUs (AMD EPYC).", "HSE06 ground state, with core levels and field gradients, in VASP (175 atoms): 2,396 s on 16 vCPUs (Intel Xeon)."]}